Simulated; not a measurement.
{"formula": "C5H8O5Zn", "space_group": "P2_1/c", "property": "Bader charges", "method": {"name": "r²SCAN+rVV10, with Bader's analysis of the density", "program": "our DFT code", "known_error": "In our tests on over 100 crystals, our DFT code's and VASP's mean charges of an element differed by 0.01 e in the median, and by about 0.3 e at most, in perchlorates, where our DFT code's match a calculation with all the electrons."}, "notes": ["Sites are numbered by element in the order of the structure's list, and are given only where an element's atoms differ by 0.05 e or more.", "A Bader charge is not an oxidation state: in a salt it's usually smaller, and in an alloy it also counts how the atoms share the space.", "Our own script averages the atoms' charges, and gives any maximum of the density on a bond between two like atoms of a non-metal or metalloid to those atoms.", "The remaining notes are on the crystal's structure and ground state.", "The gap in r²SCAN+rVV10 is typically 20 to 30% too narrow, by our tests."], "values": {"mean_charges_e": {"Zn": 1.42, "H": 0.18, "C": 0.68, "O": -1.26}, "charges_of_unlike_sites_e": {"H1": 0.65, "H2": 0.65, "H3": 0.03, "H4": 0.03, "H5": 0.03, "H6": 0.02, "H7": 0.03, "H8": 0.04, "C1": 1.7, "C2": 1.7, "C3": 0.03, "C4": 0.0, "C5": -0.02}, "mean_basin_volumes_Å3": {"Zn": 9.8, "H": 5.3, "C": 7.0, "O": 15.7}}, "structure": {"cell": {"a": 8.482, "b": 8.509, "c": 9.413, "beta": 102.14}, "sites": [["Zn", "4e", 0.1369, 0.1531, 0.3575], ["H", "4e", 0.166, 0.5667, 0.0636], ["H", "4e", 0.2131, 0.1086, 0.6204], ["H", "4e", 0.2167, 0.6589, 0.4071], ["H", "4e", 0.3511, 0.7219, 0.0328], ["H", "4e", 0.4013, 0.5123, 0.8528], ["H", "4e", 0.4209, 0.6036, 0.4674], ["H", "4e", 0.4488, 0.6976, 0.7874], ["H", "4e", 0.4708, 0.026, 0.7734], ["C", "4e", 0.1288, 0.6335, 0.6746], ["C", "4e", 0.2472, 0.1076, 0.0861], ["C", "4e", 0.2782, 0.5662, 0.627], ["C", "4e", 0.3179, 0.6578, 0.5002], ["C", "4e", 0.4225, 0.5751, 0.7576], ["O", "4e", 0.0614, 0.5594, 0.7599], ["O", "4e", 0.0796, 0.7318, 0.1249], ["O", "4e", 0.2164, 0.0319, 0.5426], ["O", "4e", 0.2234, 0.203, 0.184], ["O", "4e", 0.2512, 0.1496, 0.9598]], "relaxed_in": "r²SCAN+rVV10", "starting_structure": "a measured one from the Crystallography Open Database"}, "ground_state": {"method": "r²SCAN+rVV10", "program": "our DFT code", "energy_above_hull_meV_per_atom": 95, "magnetic_order": "none"}, "run_times": {"this_property": ["Our DFT code, r²SCAN+rVV10 single point with Bader charges (76 atoms, 60 k-points): 31 s on 16 vCPUs (AMD EPYC)."]}}